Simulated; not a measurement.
{"formula": "NbCoIr2", "space_group": "Amm2", "property": "Mössbauer parameters", "of": {"nucleus": "193Ir"}, "method": {"name": "r²SCAN", "program": "dft", "known_error": "These runs use the DFT code's usual PAW data, as the ground state did."}, "notes": ["The hyperfine field rests on the calculated magnetic order, leaves out its orbital and dipolar parts, which can be as large, and isn't given as a value. It has hardly been tested at this nucleus, and may be several times off.", "Spin–orbit coupling is left out, which can move the gradients at and beside Ir. In our tests it moved some heavy elements' by next to nothing, and Bi's in Bi₂Se₃ by over half.", "The gradients are those of the magnetic state, whose order, uneven filling of the orbitals or slight distortion can give a site a gradient or an asymmetry that the structure's symmetry forbids.", "Where the asymmetry is near 1, the signs and Vzz's axis say little.", "A range runs over a site's atoms, which the magnetic state makes differ.", "The remaining notes are on the crystal's structure and ground state.", "r²SCAN puts the magnetic metals Cr, Fe and Co too low in energy beside many of their compounds, so one that has been made can seem unstable, most of all where that element is among its competing phases.", "r²SCAN can give a metal moments that are too large, or that the real one lacks, and can choose the wrong order."], "caution": "Some of these results are doubtful; see the notes after them.", "structure": {"cell": {"a": 4.37, "b": 5.495, "c": 9.427}, "sites": [["Nb", "2a", 0, 0, 0], ["Nb", "2b", 0.5, 0, 0.3296], ["Co", "4d", 0, 0.2449, 0.7488], ["Ir", "2a", 0, 0, 0.5014], ["Ir", "2b", 0.5, 0, 0.8283], ["Ir", "4e", 0.5, 0.2461, 0.5875]], "relaxed_in": "r²SCAN", "starting_structure": "a calculated one from the Open Quantum Materials Database"}, "values": {"sites": {"Ir1": {"isomer_shift_mm_per_s": 0.94, "quadrupole_splitting_mm_per_s": -2.35, "Vzz_1e21_V_per_m2": -15.2, "asymmetry": 0.16, "Vzz_axis": "along a", "contact_hyperfine_field_T": null}, "Ir2": {"isomer_shift_mm_per_s": 1.03, "quadrupole_splitting_mm_per_s": 1.25, "Vzz_1e21_V_per_m2": 7.71, "asymmetry": 0.54, "Vzz_axis": "along b (towards a neighbouring Nb)", "contact_hyperfine_field_T": null}, "Ir3": {"isomer_shift_mm_per_s": 1.0, "quadrupole_splitting_mm_per_s": {"from": 1.6, "to": 1.78}, "Vzz_1e21_V_per_m2": {"from": 9.1, "to": 10.1}, "asymmetry": {"from": 0.93, "to": 0.95}, "Vzz_axis": "towards a neighbouring Nb", "contact_hyperfine_field_T": null}}, "mean_isomer_shift_mm_per_s": 0.99}, "ground_state": {"method": "r²SCAN", "program": "dft", "energy_above_hull_meV_per_atom": 10, "magnetic_order": "antiferromagnetic"}, "notes_on_the_results": {"notes": ["The parameters are for atoms at rest. Velocities are for the γ ray of 73 keV. The splitting has the sign of eQVzz, for the ground level's tabulated quadrupole moment Q of +751 mb (Stone, IAEA, INDC(NDS)-0833, 2021). A site's number counts its element's sites in the structure's order.", "At Ir1 the calculation gives a contact hyperfine field of size 6.0 T.", "At Ir2, a coarser mesh of k-points changes the quadrupole splitting by 0.06 mm/s.", "At Ir2 the calculation gives a contact hyperfine field of size 7.3 T.", "At Ir3 the calculation gives a contact hyperfine field of size 5.9 to 12.6 T.", "By Löwdin's projections in the DFT code, Ir1's d orbitals hold 7.94 electrons, and dxy + dx²−y² − (dxz + dyz)/2 − dz² is +0.07, with z along the axis of Vzz; Ir2's d orbitals hold 7.95 electrons, and dxy + dx²−y² − (dxz + dyz)/2 − dz² is +0.03, with z along the axis of Vzz; Ir3's d orbitals hold 7.90 electrons, and dxy + dx²−y² − (dxz + dyz)/2 − dz² is +0.02, with z along the axis of Vzz. These counts move charge from anions to cations, so they compare only between sites with like neighbours, and to about 0.03 electron. A positive imbalance makes Vzz more positive, but uneven p orbitals, which aren't counted, often outweigh it.", "The isomer shift is against Ir metal, from the density at the nucleus by a straight line that is fitted to the measured shifts of 7 sites. So few sites make the known error itself unsure, and five of them are complex ions, which we calculated in salts of our own choice."]}, "run_times": {"this_property": ["r²SCAN single point with electric field gradients (16 atoms, 880 k-points, spin-polarised): 4.1 min on 16 vCPUs (Intel Xeon).", "r²SCAN single point with electric field gradients on a coarser k-mesh as a check (16 atoms, 392 k-points, spin-polarised): 1.9 min on 16 vCPUs (Intel Xeon).", "r²SCAN single point (16 atoms, 392 k-points, spin-polarised): 2.6 min on 16 vCPUs (Intel Xeon).", "Together these used 2.3 vCPU-hours."]}}